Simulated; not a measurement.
{"formula": "AgIrS2", "space_group": "P2_1/m", "property": "infrared spectrum", "method": {"name": "r²SCAN, from the harmonic vibrations at Γ and the Born charges", "program": "dft", "known_error": "In our tests of r²SCAN on 200 measured infrared and Raman lines of 41 crystals, half of the frequencies were within 1.6% and nine in ten within 7%, soft ones worst, but no intensity was compared with a measurement."}, "notes": ["By symmetry, the optical modes are 8Ag + 4Bg, seen in Raman spectra alone; and 3Au + 6Bu, seen in infrared spectra alone.", "Only a few kinds of bond are examined in naming a mode's motion, so it may also stretch others.", "The lines are at their harmonic, transverse frequencies. Stability away from Γ wasn't calculated. Intensities are areas, averaged over directions and for a mole of the formula as it's written. A relative one has the largest as 100, and is null where symmetry forbids the line. Brackets give the direction of the field that is absorbed. Only the main shares of the kinetic energy are given.", "The values leave out spin–orbit coupling.", "The remaining notes are on the crystal's structure and ground state.", "r²SCAN puts Cu's and Ag's filled d levels too high, so such a compound's gap is typically 0.6 to 1.1 eV too narrow, and can close."], "caution": "Some of these results are doubtful; see the notes after them.", "values": {"infrared_active_lines": 9, "strongest_line_cm-1": 167, "its_intensity_km_per_mol": 18.6, "total_intensity_km_per_mol": 53.6, "highest_polar_longitudinal_frequency_cm-1": 388, "lines": [{"frequency_cm-1": 26, "symmetry": "Ag", "relative_intensity": null, "raman_active": true, "kinetic_energy": "Ag 96%"}, {"frequency_cm-1": 54, "symmetry": "Bg", "relative_intensity": null, "raman_active": true, "kinetic_energy": "Ag 100%"}, {"frequency_cm-1": 64, "symmetry": "Bu (⊥ b)", "relative_intensity": 0, "raman_active": false, "kinetic_energy": "Ag 70%, Ir 25%"}, {"frequency_cm-1": 65, "symmetry": "Au (∥ b)", "relative_intensity": 0, "raman_active": false, "kinetic_energy": "Ag 70%, Ir 25%"}, {"frequency_cm-1": 124, "symmetry": "Ag", "relative_intensity": null, "raman_active": true, "kinetic_energy": "Ag 59%, Ir 30%"}, {"frequency_cm-1": 142, "symmetry": "Bg", "relative_intensity": null, "raman_active": true, "kinetic_energy": "Ir 89%"}, {"frequency_cm-1": 159, "symmetry": "Ag", "relative_intensity": null, "raman_active": true, "kinetic_energy": "Ir 61%, Ag 36%"}, {"frequency_cm-1": 167, "symmetry": "Bu (⊥ b)", "relative_intensity": 100, "raman_active": false, "kinetic_energy": "Ag 60%, Ir 40%"}, {"frequency_cm-1": 203, "symmetry": "Ag", "relative_intensity": null, "raman_active": true, "kinetic_energy": "Ir 100%"}, {"frequency_cm-1": 304, "symmetry": "Au (∥ b)", "relative_intensity": 0, "raman_active": false, "kinetic_energy": "S 100%", "motion": "stretches Ir–S"}, {"frequency_cm-1": 320, "symmetry": "Bg", "relative_intensity": null, "raman_active": true, "kinetic_energy": "S 100%", "motion": "stretches Ir–S"}, {"frequency_cm-1": 320, "symmetry": "Ag", "relative_intensity": null, "raman_active": true, "kinetic_energy": "S 100%", "motion": "stretches Ir–S"}, {"frequency_cm-1": 335, "symmetry": "Ag", "relative_intensity": null, "raman_active": true, "kinetic_energy": "S 94%", "motion": "stretches Ir–S"}, {"frequency_cm-1": 344, "symmetry": "Bu (⊥ b)", "relative_intensity": 3, "raman_active": false, "kinetic_energy": "S 99%", "motion": "stretches Ir–S"}, {"frequency_cm-1": 348, "symmetry": "Bg", "relative_intensity": null, "raman_active": true, "kinetic_energy": "S 89%", "motion": "stretches Ir–S"}, {"frequency_cm-1": 355, "symmetry": "Bu (⊥ b)", "relative_intensity": 95, "raman_active": false, "kinetic_energy": "S 78%, Ir 21%", "motion": "stretches Ir–S"}, {"frequency_cm-1": 355, "symmetry": "Au (∥ b)", "relative_intensity": 86, "raman_active": false, "kinetic_energy": "S 78%, Ir 22%", "motion": "stretches Ir–S"}, {"frequency_cm-1": 376, "symmetry": "Bu (⊥ b)", "relative_intensity": 0, "raman_active": false, "kinetic_energy": "S 82%", "motion": "stretches Ag–S and Ir–S"}, {"frequency_cm-1": 388, "symmetry": "Bu (⊥ b)", "relative_intensity": 1, "raman_active": false, "kinetic_energy": "S 99%", "motion": "stretches Ir–S"}, {"frequency_cm-1": 390, "symmetry": "Ag", "relative_intensity": null, "raman_active": true, "kinetic_energy": "S 90%", "motion": "stretches Ag–S"}, {"frequency_cm-1": 416, "symmetry": "Ag", "relative_intensity": null, "raman_active": true, "kinetic_energy": "S 100%", "motion": "stretches Ag–S and Ir–S"}]}, "structure": {"cell": {"a": 6.188, "b": 3.571, "c": 7.393, "beta": 106.18}, "sites": [["Ag", "2e", 0.2234, 0.25, 0.0012], ["Ir", "2e", 0.7499, 0.25, 0.4969], ["S", "2e", 0.1352, 0.25, 0.6661], ["S", "2e", 0.3588, 0.25, 0.3362]], "relaxed_in": "r²SCAN", "starting_structure": "a calculated one from the Alexandria database"}, "ground_state": {"method": "r²SCAN", "program": "dft", "energy_above_hull_meV_per_atom": 0, "magnetic_order": "none"}, "notes_on_the_results": {"notes": ["The second strongest line, at 355 cm⁻¹, is 95% as strong as the strongest, so a small error could make them change places.", "The Born charges, as means over directions and each element's atoms, are 0.49 for Ag, 0.12 for Ir and −0.30 for S. A line's dipole needn't follow from the mean Born charges, since their principal values run from 0.16 to 1.12 for Ag, from −1.20 to 0.79 for Ir and from −0.53 to 0.05 for S."]}, "run_times": {"this_property": ["r²SCAN DFPT Γ-point phonons, permittivity and Born charges with their ground state (8 atoms, 144 k-points, further k-points of its own for the field's response): 61 s on 16 vCPUs (AMD EPYC)."]}}